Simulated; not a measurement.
{"formula": "MgSc2MoO6", "space_group": "P1", "property": "piezoelectric response", "method": {"name": "r²SCAN+U (U = 2.7 eV on Mo), from the Berry phases and stresses of strained cells, the Born charges and the vibrations at Γ, at 0 K, with those charges from Berry phases, and with the electronic permittivity in HSE06, in its magnetic order", "program": "dft", "known_error": "In our tests of r²SCAN on three crystals like wurtzite, d₃₃ was 2 to 20% from the measured one, and a soft crystal's coefficients, or those whose electrons' and atoms' parts largely cancel, can be much further off; none of those tests was on a magnet."}, "notes": ["Perturbation theory here doesn't take r²SCAN with spin, so the electronic permittivity, on which k² and g rest in part, is HSE06's. In our tests HSE06's electronic permittivity was 5% below the measured one in MnO, and 7 to 25% below PBEsol+U's in four oxides.", "The coefficients are the independent ones of one domain, in Voigt's notation, with x along a and y in the plane of a and b. e is for a held strain, and d for a free crystal. Both change sign in the inverted crystal.", "The remaining notes are on the crystal's structure and ground state.", "The gap in r²SCAN+U may be too narrow, but a U on Mo or W can also open a gap in a crystal that is really a metal.", "r²SCAN+U can choose the wrong magnetic order, or give one to a crystal that really has none."], "structure": {"cell": {"a": 5.254, "b": 5.256, "c": 5.57, "alpha": 117.36, "beta": 90.37, "gamma": 119.53}, "sites": [["Mg", "1a", 0, 0, 0], ["Sc", "1a", 0.2052, 0.4234, 0.6326], ["Sc", "1a", 0.7142, 0.4241, 0.1383], ["Mo", "1a", 0.5073, 0.0109, 0.5181], ["O", "1a", 0.1089, 0.505, 0.3098], ["O", "1a", 0.3007, 0.1933, 0.8045], ["O", "1a", 0.3989, 0.1902, 0.3172], ["O", "1a", 0.6018, 0.91, 0.8107], ["O", "1a", 0.7853, 0.9049, 0.3196], ["O", "1a", 0.8987, 0.5106, 0.8154]], "relaxed_in": "r²SCAN+U (U = 2.7 eV on Mo)", "starting_structure": "a calculated one from the Alexandria database"}, "values": {"largest_longitudinal_e_C_per_m2": 0.69, "largest_longitudinal_d_pC_per_N": 2.9, "largest_shear_d_pC_per_N": 4.6, "size_of_hydrostatic_d_pC_per_N": 2.6, "largest_longitudinal_g_mV_m_per_N": 19.1, "largest_thickness_coupling_k2_percent": 1.3, "largest_shear_thickness_coupling_k2_percent": 1.1, "largest_clamped_film_e31f_C_per_m2": 0.48, "largest_harvesting_figure_GPa": 1.8, "e_C_per_m2": {"e11": 0.1, "e12": 0.29, "e13": 0.03, "e14": 0.22, "e15": 0.02, "e16": 0.02, "e21": 0.02, "e22": 0.26, "e23": 0.15, "e24": 0.01, "e25": 0.01, "e26": 0.16, "e31": -0.36, "e32": -0.11, "e33": -0.59, "e34": 0.13, "e35": 0.2, "e36": -0.04}, "d_pC_per_N": {"d11": -0.3, "d12": 1.3, "d13": -0.4, "d14": 2.6, "d15": 0.1, "d16": 0.1, "d21": -0.4, "d22": 1.0, "d23": 0.4, "d24": 0.1, "d25": 0.0, "d26": 2.0, "d31": -0.8, "d32": 1.0, "d33": -2.5, "d34": 1.6, "d35": 2.3, "d36": -0.8}}, "ground_state": {"method": "r²SCAN+U", "program": "dft", "energy_above_hull_meV_per_atom": 53, "magnetic_order": "antiferromagnetic"}, "notes_on_the_results": {"notes": ["Elastic constants, with the atoms free and no field: C₁₁ = 311, C₁₂ = 145, C₁₃ = 109, C₂₂ = 297, C₂₃ = 117, C₃₃ = 245, C₄₄ = 85.8, C₅₅ = 79.2 and C₆₆ = 75.8 GPa, among others.", "The longitudinal e is largest in size along (x, y, z) = (−0.22, −0.22, 0.95), at −0.69 C/m². Of that, +0.06 comes from the electrons with the atoms held, and −0.75 from the atoms' shifts, to which the vibration at 277 cm⁻¹ (63% Sc and 19% Mg, by kinetic energy) gives −0.58.", "A plate's most nearly longitudinal thickness vibration has a coupling k² of up to 1.3%, with the plate's normal along (x, y, z) = (−0.21, −0.15, 0.97). Along it, the static permittivity with the cell held is 16.9, and the stiffness against stretching is 251 GPa. A shear thickness vibration's k² is up to 1.1%, with the normal along (x, y, z) = (0.20, 0.34, 0.92). Its motion is along (x, y, z) = (0.58, 0.67, −0.46), with an e of 0.35 C/m² in size and a stiffness at zero field of 83.5 GPa. The static permittivity along that normal is 14.7.", "In a film that its substrate holds in the plane, the transverse coefficient e₃₁,f, which is the charge on its faces for a stretch in the plane, is up to 0.48 C/m² in size, with the film's normal along (x, y, z) = (0.50, 0.50, 0.71). With that normal, e₃₁,f is −0.48 C/m² for a stretch along (x, y, z) = (0.71, 0.24, −0.66), against −0.08 for one across that. Of the −0.48, +0.03 comes from the electrons with the atoms held, and −0.51 from the atoms' shifts, to which the vibration at 463 cm⁻¹ (86% O, by kinetic energy) gives −0.29. The harvesting figure e₃₁,f²/ε is up to 1.8 GPa, with the normal along (x, y, z) = (0.48, 0.54, 0.69), where the film's relative permittivity is 14.0.", "In size, the largest longitudinal d is 2.9 pC/N, along (x, y, z) = (−0.19, −0.19, 0.96). The largest voltage coefficient g of a plate with electrodes on its faces, which is d over the free crystal's permittivity, both along its normal, is 19.1 mV m/N, along (x, y, z) = (−0.19, −0.13, 0.97). The largest shear coefficient of any cut is 4.6 pC/N in size, with the field along (x, y, z) = (0.77, −0.05, 0.63), and the shear in the plane normal to the field. The hydrostatic coefficient, which is the polarisation that an equal pressure on all sides gives, is 2.6 pC/N in size.", "For comparison, the crystal was relaxed again and calculated wholly in PBEsol, with a U of 4.38 eV on Mo. Its volume there is 0.9% smaller. Its gap on the k-mesh is then 1.76 eV. That gives a largest longitudinal e of 0.59 C/m² and d of 2.7 pC/N. That relaxation, and any run in PBEsol with phonons or Berry phases, count in this record's times, but not in its values."]}, "run_times": {"this_property": ["r²SCAN+U finite-difference Γ-point phonons with their ground state (20 atoms, 72 k-points, spin-polarised): 13 min on 16 vCPUs (AMD EPYC).", "r²SCAN+U single point with Berry-phase polarisation, 74 runs (20 atoms, spin-polarised): from 24 s to 1.8 min (both of those: 144 k-points) on 16 vCPUs, summing to 49 min.", "HSE06 single point (20 atoms, 24 k-points, spin-polarised): 4.8 min on 16 vCPUs (Intel Xeon).", "HSE06 DFPT permittivity and Born charges with their ground state (20 atoms, 24 k-points, further k-points of its own for the field's response, spin-polarised): 3.1 min on 32 vCPUs (AMD EPYC).", "PBEsol+U single point, 4 runs (20 atoms, spin-polarised): from 16 s (24 k-points, light settings) to 51 s (48 k-points) on 4 vCPUs (Intel Xeon), summing to 2.1 min.", "PBEsol+U single point (20 atoms, 168 k-points, spin-polarised): 16 s on 16 vCPUs (AMD EPYC).", "PBEsol+U search for the lowest filling of the orbitals, 2 runs (20 atoms, 12 k-points, spin-polarised, light settings): 12 to 80 s each on 4 vCPUs (Intel Xeon).", "PBEsol+U relaxation (20 atoms, 48 k-points, spin-polarised, 8 steps): 24 s on 16 vCPUs (Intel Xeon).", "PBEsol+U single point with band energies, 2 runs (20 atoms, 168 k-points, spin-polarised): 21 s (bands at 38 k-points) and 48 s (bands at 154 k-points) on 16 vCPUs.", "PBEsol+U DFPT Γ-point phonons, permittivity and Born charges with their ground state (20 atoms, 72 k-points, further k-points of its own for the field's response, spin-polarised): 1.9 min on 16 vCPUs (AMD EPYC).", "PBEsol+U single point with Berry-phase polarisation, 13 runs (20 atoms, 210 k-points, spin-polarised): 20 to 45 s each on 16 vCPUs, summing to 6.0 min.", "Together these used 22 vCPU-hours."]}}